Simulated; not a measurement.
{"formula": "Zr4AuSnC2", "space_group": "P-6m2", "property": "relaxed structure and formation energy", "method": {"name": "r²SCAN", "program": "dft", "known_error": "On alloys and other crystals with few anions or none in our tests, it missed measured formation enthalpies by 0.05 eV per atom and volumes by 1.5% on average. Its competing phases and elements may have used any of our builds. Put on one zero, their energies agreed within 0.13 meV per atom in nine of ten, but about one magnetic run in fifty ended in another state."}, "notes": ["A learned potential took the relaxation's first steps, and DFT finished it. No distortion of lower symmetry was looked for, except any that an order of spins or orbitals brings, so the crystal may be unstable against one.", "The values with spin–orbit coupling rest on a further run, with no atom moved and the spins started along c. All the others leave it out.", "The hull is built from a list of measured and predicted phases of these elements, in the same method. Most of those were relaxed by a learned potential and then loosely by DFT, which in a few left the potential's cell as it was.", "In our tests the cohesive energies of 22 transition metals missed by 0.4 eV per atom on average, and a compound carries its elements' errors in proportion.", "The states at the Fermi level are averaged over about 0.1 eV.", "A label such as Zr1 counts that element's sites, in the structure's order.", "Our list of phases has no other structure of this formula, so none was compared.", "r²SCAN puts grey tin, the reference for Sn, about 0.1 eV per atom too far below white tin, the metal (against the real difference in Mehl et al., arXiv:2010.07168). So a metal's formation energy can be about 0.1 eV too high for each Sn atom, as our fit to measured intermetallics also finds, with a wide scatter. That changes its energy above the hull only where elemental Sn is a competing phase."], "caution": "Some of these results are doubtful; see the notes after them.", "structure": {"cell": {"a": 3.358, "c": 14.385}, "sites": [["Zr", "2g", 0, 0, 0.3314], ["Zr", "2h", "1/3", "2/3", 0.1554], ["Au", "1a", 0, 0, 0], ["Sn", "1d", "1/3", "2/3", 0.5], ["C", "2i", "2/3", "1/3", 0.2443]], "relaxed_in": "r²SCAN", "before_relaxation": {"source": "a calculated one from the Open Quantum Materials Database", "space_group": "P-6m2", "cell": {"a": 3.361, "c": 14.498}, "sites": [["Zr", "2g", 0, 0, 0.3321], ["Zr", "2h", "1/3", "2/3", 0.1568], ["Au", "1a", 0, 0, 0], ["Sn", "1d", "1/3", "2/3", 0.5], ["C", "2i", "2/3", "1/3", 0.2452]]}}, "values": {"formation_energy_eV_per_atom": -0.824, "energy_above_hull_meV_per_atom": 44, "cohesive_energy_eV_per_atom": 6.41, "band_gap_eV": 0.0, "states_at_fermi_level_per_eV_per_atom": 0.56, "unenhanced_sommerfeld_coefficient_mJ_per_K2_per_mol_of_atoms": 1.33, "density_g_per_cm3": 8.33, "volume_Å3_per_atom": 17.56, "magnetic_order": "ferromagnetic", "kind_of_order_is_decided_in_this_method": false, "net_moment_μB_per_formula_unit": 0.52, "formation_energy_with_spin_orbit_eV_per_atom": -0.83, "band_gap_with_spin_orbit_eV": 0.0, "dimensions_of_bonding": 3, "is_polar": false, "nearest_neighbours_Å": {"Zr–C": 2.31, "Zr–Au": 2.96, "Zr–Sn": 3.11}, "neighbours": {"Zr1": "3 C at 2.31 Å, 3 Sn at 3.11 Å and 9 Zr (3 at 3.19 and 6 at 3.36 Å)", "Zr2": "3 C at 2.32 Å, 3 Au at 2.96 Å and 9 Zr (3 at 3.19 and 6 at 3.36 Å)", "Au": "6 Zr at 2.96 Å and 6 Au at 3.36 Å [anticuboctahedron]", "Sn": "6 Zr at 3.11 Å and 6 Sn at 3.36 Å [anticuboctahedron]", "C": "6 Zr (3 at 2.31 and 3 at 2.32 Å) [CZr₆ octahedron, angles 87 to 93°]"}, "lowest_mixture_of_other_formulas": [{"formula": "Zr3SnC2", "space_group": "P6_3/mmc", "share_of_atoms": 0.66, "formation_energy_eV_per_atom": -0.951, "structure_is_by_analogy": true}, {"formula": "Zr7Au10", "space_group": "Cmce", "share_of_atoms": 0.17, "formation_energy_eV_per_atom": -0.652, "structure_is_by_analogy": true}, {"formula": "Zr3AuC", "space_group": "Cmcm", "share_of_atoms": 0.125, "formation_energy_eV_per_atom": -0.756, "structure_is_from": "OQMD"}, {"formula": "Zr5Sn3C", "space_group": "P6_3/mcm", "share_of_atoms": 0.045, "formation_energy_eV_per_atom": -0.767, "structure_is_from": "the Materials Project"}], "energy_above_that_mixture_meV_per_atom": 44}, "notes_on_the_results": {"notes": ["Through its 3 C, each Zr shares edges with 3 Zr, and corners with 9 Zr (Zr–C–Zr 93 to 179°). That count leaves out Au and Sn.", "The formation energy is relative to ω-Zr (lower in r²SCAN than its usual form), fcc Au, grey Sn and graphite.", "The magnetic order is undecided, since a rougher run with opposed spins, which are slight within the atomic spheres, ended near or below parallel spins and wasn't followed up. DFT often gives a metal weak moments that the real one lacks, so this one's may not be real.", "Its states at the Fermi level have no value with spin–orbit coupling, since the ground state and the further runs with it and without it don't all have the same net moment, which may or may not be the coupling's doing."]}, "run_times": {"relaxation_and_ground_state": ["The learned potential PET-MAD, first guess at the structure, which DFT may not use (8 atoms): 12 s on 4 vCPUs (AMD EPYC).", "r²SCAN single point, 10 runs (8 atoms): from 9 s (363 k-points, light settings) to 56 s (900 k-points, spin-polarised) on 4 vCPUs (AMD EPYC), summing to 4.4 min.", "r²SCAN single point, 3 runs (16 atoms, spin-polarised, light settings): from 15 s (242 k-points) to 29 s (288 k-points) on 16 vCPUs (AMD EPYC), summing to 65 s.", "r²SCAN relaxation, 2 runs (8 atoms, spin-polarised): 16 s (363 k-points, 5 steps) and 25 s (900 k-points, 4 steps) on 16 vCPUs (AMD EPYC).", "r²SCAN single point with band energies (8 atoms, 900 k-points, bands at 150 k-points, spin-polarised): 36 s on 16 vCPUs (AMD EPYC).", "r²SCAN single point with density of states (8 atoms, 162 k-points, 1,296-point k-mesh for the density of states, spin-polarised): 36 s on 4 vCPUs (AMD EPYC).", "r²SCAN+SOC single point with density of states (8 atoms, 162 k-points, 1,296-point k-mesh for the density of states): 31 s on 16 vCPUs (AMD EPYC).", "Together these used 67 vCPU-minutes."]}}